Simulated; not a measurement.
{"material": "amorphous SiO₂/largely crystalline HfO₂ with an oxide layer of 75% La and 25% Dy", "family": "dipole layers between amorphous silica and largely crystalline hafnia", "design": {"dopant": "La", "codopant": "Dy", "share": 25}, "added_cations_1e14_per_cm2": {"Dy": 1.81, "La": 5.44}, "method": "Learned potentials made this structure. NEP89 quenched the two films, and PET-MAD relaxed them, and then, with every mass set to 25 u, melted the middle of the stack at 5000 K, held it at 3200 K for 4.5 ps, cooled it to 1400 K in 9 ps and then to 100 K, and relaxed it. r²SCAN in our DFT code at 500 eV (PAW, Γ point, dipole correction) then relaxed it for up to 12 steps, towards 0.12 eV/Å. Atoms tagged 0 stayed where the potentials put them, and those tagged 2 moved as one body. The undoped stacks' and crystalline oxides' values were calculated beforehand in our DFT code, with the same PAW files. A threshold shift is the vacuum step of a blank, which is the same stack with a layer of HfO₂, less this stack's. The learned potential is poor for open 4f shells, so it melted Y in place of Dy, and only the DFT relaxation tells the two apart. There Dy is trivalent, with its 4f electrons held in the core, so their levels are left out of the gap.", "check_against_measurements": "This method missed its check: for six elements, differences between mean shifts were 0.32 V off, where 0.25 was allowed and predicting no change gives 0.44. That supports a large change's direction, and not its size. The other quantities are unchecked. Measured with Dy alone, in other stacks: about −0.25 V from a 1 nm cap, of which an unknown share reached the interface (Van Elshocht et al., Journal of Vacuum Science and Technology B 27, 209, 2009).", "limits": "There is no silicon channel, gate metal or fixed charge, and the layer was put at the interface by hand. The potentials have no explicit long-range electrostatics. PET-MAD's energies favour large dipoles more than r²SCAN's do, so it probably exaggerates differences between layers. The slab's free faces can set its gap. The melt's height is fixed by an assumed volume for each oxide, which the added thickness mostly repeats.", "note": "This is one small glass. Its step scatters from glass to glass by 0.6 to 1.2 V, depending on the layer, so only the mean of many is a prediction. A state's shares are as our DFT code divides it among the atoms, and another division would give other shares.", "caution": "Some of these results are doubtful; see the notes after them.", "zero_of_the_shifts": "The blank only adds HfO₂ to HfO₂, which should shift nothing, yet its vacuum step lies 0.26 ± 0.05 V from that of the stack with no layer, for an unknown cause. So the zero of these shifts is unsure by about that much, and those from the blank were mostly more negative than the measured ones.", "threshold_shift_of_all_cells_V": {"mean": -0.62, "standard_error": 0.06, "cells": 127, "mean_from_the_stack_with_no_layer": -0.359}, "r2SCAN": {"vacuum_step_hafnia_less_silica_eV": -0.609, "slab_gap_eV": 4.269, "highest_filled_state_shares": {"O": 0.95, "Si": 0.0, "Hf": 0.05, "La": 0.0, "Dy": 0.0}, "lowest_empty_state_shares": {"O": 0.49, "Si": 0.01, "Hf": 0.4, "La": 0.09, "Dy": 0.01}, "threshold_shift_V": -0.188, "largest_force_left_eV_per_angstrom": 0.1, "dopants": {"Dy": {"effective_coordination_number": 5.15, "oxygen_bond_angstrom": 2.238, "share_of_its_oxygens_on_Si": 0.82, "share_of_its_oxygens_on_Hf": 0.18}, "La": {"effective_coordination_number": 5.45, "oxygen_bond_angstrom": 2.438, "share_of_its_oxygens_on_Si": 0.5, "share_of_its_oxygens_on_Hf": 0.54}}, "Si_O_Si_bridges": 41, "oxygens_on_one_Si": 14, "O_O_bonds": 0}, "structure_from_the_learned_potentials": {"cell_angstrom": [10.5, 10.5, 29.0], "elements": "O Si O O Si O O O Si O O O Si Si O O Si O O Si Si Si O O O O O O O Si Si O O Si O Si Si O Si O O O O O O O Si O O Si O Si O Si O Si O O O Si O O O Si O O Si Si O O O O O O Hf O O Hf O Hf O Hf O O Hf O O O O O O Hf O O Hf Hf O O Hf O Hf O O O O O O Hf Hf Hf O Hf O Hf Hf O Hf O O O O Hf O O O Hf Hf O O Hf O O O Hf O O Hf O O O Hf O O O La O O La O La O O O O La O La O O O O La Dy Dy", "tags": "11101001111001111000000001101101110011010000100011111010011010010000101122212222121121212211212111112211211111222112112211221221122212111222122111111111111111111111", "positions_angstrom": [[0.2, 4.974, 12.734], [2.967, 8.353, 10.69], [5.962, 6.118, 9.042], [5.727, 4.44, 7.126], [4.754, 7.449, 12.996], [9.86, 3.636, 5.726], [4.069, 10.345, 7.465], [9.507, 9.371, 10.278], [3.671, 2.346, 11.251], [6.754, 3.724, 9.404], [9.936, 7.084, 11.648], [3.89, 1.062, 5.123], [5.192, 7.603, 5.911], [7.157, 2.096, 9.453], [0.762, 5.296, 10.151], [3.208, 5.751, 8.982], [1.63, 6.231, 9.112], [2.062, 2.992, 5.475], [9.553, 6.292, 5.884], [6.739, 4.906, 8.284], [4.602, 10.347, 5.92], [10.162, 10.208, 6.352], [0.714, 2.523, 7.663], [4.682, 3.587, 5.038], [3.867, 2.398, 7.381], [4.128, 6.523, 14.189], [4.544, 0.581, 15.267], [0.279, 1.008, 5.555], [8.655, 1.978, 8.825], [8.511, 8.672, 9.144], [3.622, 2.554, 5.762], [1.721, 7.656, 9.87], [6.728, 9.541, 15.437], [8.884, 8.284, 11.444], [6.201, 0.14, 6.087], [4.479, 6.776, 8.754], [10.054, 5.465, 11.323], [0.484, 1.614, 10.084], [4.22, 1.172, 8.407], [3.571, 1.489, 9.856], [7.399, 4.626, 5.15], [4.439, 8.884, 5.213], [8.222, 4.952, 7.597], [5.248, 6.187, 5.116], [5.883, 1.342, 8.746], [1.017, 6.368, 7.592], [5.783, 4.693, 5.534], [9.318, 7.638, 8.22], [1.621, 0.779, 13.786], [2.624, 1.928, 13.427], [2.486, 9.77, 11.136], [5.593, 10.218, 14.432], [4.066, 1.542, 12.654], [8.778, 4.847, 6.051], [7.704, 7.887, 10.356], [7.301, 9.563, 6.59], [8.658, 9.953, 5.811], [4.401, 3.784, 11.244], [7.01, 3.31, 13.24], [10.303, 7.266, 6.976], [7.107, 1.823, 11.068], [10.142, 0.188, 7.906], [4.367, 7.405, 7.281], [7.449, 1.849, 12.694], [7.586, 9.566, 8.193], [0.325, 8.695, 6.322], [10.347, 1.604, 8.674], [0.586, 2.57, 6.047], [8.618, 4.904, 11.003], [6.732, 8.081, 6.188], [3.377, 7.418, 12.013], [4.289, 8.057, 9.742], [8.892, 9.297, 21.947], [5.393, 6.574, 22.146], [1.894, 8.048, 23.532], [0.352, 5.32, 20.177], [3.635, 1.652, 23.956], [0.14, 0.212, 22.426], [5.386, 4.044, 21.95], [0.14, 5.46, 22.433], [5.621, 10.269, 18.162], [5.395, 8.047, 23.537], [10.402, 5.126, 16.806], [0.118, 10.449, 20.341], [7.141, 0.21, 22.433], [8.911, 10.326, 18.321], [7.139, 1.65, 23.961], [5.736, 4.938, 18.578], [0.143, 9.343, 23.899], [1.891, 6.573, 22.144], [1.398, 2.378, 16.844], [10.301, 1.473, 17.828], [1.889, 1.324, 22.14], [7.186, 10.077, 20.253], [8.887, 2.796, 23.537], [1.876, 9.466, 19.806], [3.618, 0.016, 20.3], [2.187, 5.175, 18.187], [7.184, 1.146, 18.644], [3.864, 3.834, 16.517], [1.887, 2.796, 23.533], [7.146, 9.343, 23.909], [1.715, 5.77, 14.952], [1.38, 7.533, 17.174], [3.642, 6.904, 23.956], [1.517, 10.32, 17.951], [3.466, 2.658, 19.408], [5.25, 3.427, 19.788], [0.766, 9.296, 16.272], [1.92, 4.157, 16.307], [0.139, 1.649, 23.957], [3.641, 5.461, 22.431], [8.892, 6.574, 22.145], [2.942, 7.187, 15.713], [1.836, 3.87, 19.844], [8.89, 1.327, 22.144], [0.19, 6.361, 18.458], [0.483, 8.017, 19.734], [3.645, 9.346, 23.908], [0.144, 6.901, 23.96], [6.844, 2.314, 20.171], [9.154, 9.067, 19.838], [5.398, 9.294, 21.951], [5.391, 1.323, 22.147], [5.91, 7.519, 19.22], [8.894, 8.047, 23.534], [7.14, 5.459, 22.434], [9.647, 8.324, 15.502], [3.717, 5.13, 20.355], [3.64, 0.21, 22.43], [7.13, 4.092, 23.911], [1.897, 9.295, 21.946], [8.502, 2.267, 17.575], [5.387, 2.798, 23.536], [8.759, 9.029, 12.816], [0.528, 2.54, 19.355], [5.236, 9.287, 19.844], [8.881, 4.046, 21.953], [7.144, 6.9, 23.962], [1.887, 4.045, 21.95], [4.243, 6.377, 18.827], [0.132, 4.092, 23.907], [3.636, 4.095, 23.908], [8.966, 1.382, 12.994], [6.09, 4.127, 16.357], [2.327, 8.932, 15.158], [8.875, 7.416, 18.545], [3.68, 1.314, 17.282], [5.039, 8.964, 13.513], [0.506, 0.302, 11.817], [2.139, 2.634, 11.89], [5.932, 6.599, 12.345], [7.512, 5.964, 15.848], [2.546, 3.271, 14.336], [7.02, 7.81, 17.052], [6.628, 0.653, 13.52], [2.504, 5.034, 12.716], [10.17, 0.448, 15.972], [3.411, 8.1, 19.486], [4.52, 6.934, 16.904], [5.713, 2.382, 17.865], [9.629, 6.077, 14.866], [6.531, 4.677, 11.587], [8.629, 10.271, 14.575]]}, "structure_after_r2SCAN": {"cell_angstrom": [10.5, 10.5, 29.0], "elements": "O Si O O Si O O O Si O O O Si Si O O Si O O Si Si Si O O O O O O O Si Si O O Si O Si Si O Si O O O O O O O Si O O Si O Si O Si O Si O O O Si O O O Si O O Si Si O O O O O O Hf O O Hf O Hf O Hf O O Hf O O O O O O Hf O O Hf Hf O O Hf O Hf O O O O O O Hf Hf Hf O Hf O Hf Hf O Hf O O O O Hf O O O Hf Hf O O Hf O O O Hf O O Hf O O O Hf O O O La O O La O La O O O O La O La O O O O La Dy Dy", "tags": "11101001111001111000000001101101110011010000100011111010011010010000101122212222121121212211212111112211211111222112112211221221122212111222122111111111111111111111", "positions_angstrom": [[0.371, 4.85, 12.691], [2.946, 8.239, 10.705], [5.982, 6.145, 8.996], [5.727, 4.44, 7.126], [4.782, 7.207, 12.86], [9.86, 3.636, 5.726], [4.069, 10.345, 7.465], [9.655, 9.322, 10.21], [3.77, 2.12, 11.238], [6.778, 3.721, 9.414], [9.999, 6.9, 11.473], [3.89, 1.062, 5.123], [5.192, 7.603, 5.911], [7.185, 2.091, 9.468], [0.811, 5.129, 10.066], [3.239, 5.704, 8.944], [1.651, 6.148, 9.09], [2.062, 2.992, 5.475], [9.553, 6.292, 5.884], [6.739, 4.906, 8.284], [4.602, 10.347, 5.92], [10.162, 10.208, 6.352], [0.714, 2.523, 7.663], [4.682, 3.587, 5.038], [3.867, 2.398, 7.381], [4.211, 6.297, 14.086], [4.728, 0.238, 15.154], [0.279, 1.008, 5.555], [8.65, 1.972, 8.791], [8.544, 8.696, 9.143], [3.622, 2.554, 5.762], [1.713, 7.557, 9.867], [6.858, 9.087, 15.278], [9.097, 8.205, 11.367], [6.201, 0.14, 6.087], [4.479, 6.776, 8.754], [10.158, 5.284, 11.287], [0.451, 1.63, 10.098], [4.22, 1.172, 8.407], [3.52, 1.359, 9.826], [7.399, 4.626, 5.15], [4.439, 8.884, 5.213], [8.222, 4.952, 7.597], [5.248, 6.187, 5.116], [5.876, 1.36, 8.803], [1.017, 6.368, 7.592], [5.783, 4.693, 5.534], [9.318, 7.638, 8.22], [1.862, 0.468, 13.785], [2.915, 1.565, 13.442], [2.48, 9.644, 11.185], [5.752, 9.853, 14.314], [4.286, 1.238, 12.538], [8.778, 4.847, 6.051], [7.776, 7.944, 10.402], [7.301, 9.563, 6.59], [8.658, 9.953, 5.811], [4.493, 3.56, 11.252], [7.003, 3.025, 13.402], [10.303, 7.266, 6.976], [7.214, 1.818, 11.106], [10.142, 0.188, 7.906], [4.367, 7.405, 7.281], [7.534, 1.631, 12.756], [7.586, 9.566, 8.193], [0.325, 8.695, 6.322], [10.347, 1.604, 8.674], [0.586, 2.57, 6.047], [8.725, 4.64, 11.12], [6.732, 8.081, 6.188], [3.37, 7.204, 11.949], [4.276, 8.036, 9.752], [9.214, 8.544, 21.909], [5.715, 5.822, 22.108], [2.216, 7.296, 23.494], [0.633, 4.626, 20.166], [3.957, 0.9, 23.918], [0.462, -0.541, 22.388], [5.708, 3.292, 21.911], [0.462, 4.708, 22.395], [5.961, 9.501, 18.095], [5.717, 7.295, 23.498], [10.695, 4.441, 16.837], [0.438, 9.746, 20.33], [7.463, -0.542, 22.395], [9.275, 9.734, 18.269], [7.461, 0.897, 23.923], [6.038, 4.227, 18.535], [0.465, 8.591, 23.861], [2.213, 5.821, 22.106], [1.693, 1.804, 16.756], [10.549, 0.958, 17.716], [2.212, 0.572, 22.102], [7.504, 9.373, 20.194], [9.209, 2.044, 23.499], [2.179, 8.773, 19.772], [3.934, -0.702, 20.245], [2.498, 4.59, 18.189], [7.457, 0.45, 18.596], [4.19, 3.18, 16.581], [2.209, 2.043, 23.495], [7.468, 8.591, 23.871], [1.979, 5.251, 14.994], [1.503, 6.916, 17.124], [3.965, 6.152, 23.918], [1.723, 9.718, 17.948], [3.726, 1.972, 19.378], [5.538, 2.724, 19.735], [0.842, 8.717, 16.33], [2.285, 3.583, 16.289], [0.462, 0.897, 23.919], [3.963, 4.708, 22.393], [9.214, 5.822, 22.107], [3.118, 6.728, 15.737], [2.134, 3.218, 19.811], [9.212, 0.575, 22.106], [0.431, 5.698, 18.474], [0.773, 7.333, 19.716], [3.967, 8.594, 23.869], [0.466, 6.149, 23.922], [7.153, 1.616, 20.114], [9.463, 8.426, 19.79], [5.72, 8.542, 21.913], [5.713, 0.571, 22.109], [6.201, 6.814, 19.121], [9.216, 7.295, 23.496], [7.462, 4.707, 22.396], [9.664, 7.825, 15.523], [4.04, 4.417, 20.312], [3.962, -0.542, 22.392], [7.453, 3.34, 23.872], [2.219, 8.543, 21.908], [8.675, 1.625, 17.406], [5.709, 2.046, 23.497], [9.19, 8.952, 12.745], [0.786, 1.93, 19.273], [5.538, 8.553, 19.796], [9.204, 3.294, 21.914], [7.467, 6.148, 23.923], [2.21, 3.293, 21.912], [4.533, 5.656, 18.749], [0.455, 3.34, 23.868], [3.958, 3.343, 23.869], [9.057, 1.248, 13.121], [6.47, 3.353, 16.3], [2.436, 8.478, 15.238], [9.156, 6.81, 18.469], [3.874, 0.667, 17.278], [5.142, 8.715, 13.312], [0.568, 0.298, 11.862], [2.287, 2.355, 11.965], [5.92, 6.321, 12.183], [7.75, 5.318, 15.844], [2.923, 2.916, 14.331], [7.246, 7.256, 16.945], [6.789, 0.316, 13.435], [2.676, 4.744, 12.715], [10.435, -0.064, 15.877], [3.702, 7.391, 19.416], [4.718, 6.343, 16.847], [5.956, 1.641, 17.867], [9.9, 5.518, 14.974], [6.634, 4.382, 11.66], [8.784, 9.919, 14.583]]}, "notes_on_the_results": {"known_limit": "Where our DFT code holds a lanthanide's 4f shell in the core, it uses pslibrary's PAW files with an added f projector. That projector was set by agreement with VASP, so a repeat in VASP isn't wholly independent. "}, "run_times": ["melt and quench of 2 cells with the learned potential PET-MAD, 64 runs (164 atoms): 2,838 to 6,521 s each on 4 vCPUs (AMD EPYC, Intel Xeon).", "r²SCAN relaxation in our DFT code, 127 runs (164 atoms): 148 to 838 s each on 16 vCPUs (AMD EPYC, Intel Xeon).", "HSE06 single point in our DFT code, 4 runs (164 atoms): 502 to 893 s each on 16 vCPUs (AMD EPYC, Intel Xeon)."]}